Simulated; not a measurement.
{"formula": "C4H6CdO2S4", "space_group": "C2/c", "property": "electric field gradients and quadrupole couplings", "method": {"name": "r²SCAN+rVV10", "program": "dft", "known_error": "In our tests on 74 crystals, 83 quadrupole couplings of various elements lay typically 10% from the measured ones, and within 25% four times in five, though small ones can be far off."}, "notes": ["The gradients are for atoms at rest. Vzz is the tensor's principal value of largest size. A coupling is the size of eQVzz/h, for the isotope's tabulated quadrupole moment Q (Stone, IAEA, INDC(NDS)-0833, 2021). A site's number counts its element's sites in the structure's order.", "Our tests had no ²H. Where water or a CH₃, NH₃ or NH₄ group turns, a measured coupling is an average, and can be far smaller.", "The remaining notes are on the crystal's structure and ground state.", "The gap in r²SCAN+rVV10 is typically 20 to 30% too narrow, by our tests."], "caution": "Some of these results are doubtful; see the notes after them.", "structure": {"cell": {"a": 18.886, "b": 3.946, "c": 12.402, "beta": 108}, "sites": [["Cd", "4c", 0.25, 0.25, 0], ["H", "8f", 0.0115, 0.1466, 0.8697], ["H", "8f", 0.0376, 0.4587, 0.1651], ["H", "8f", 0.0839, 0.1542, 0.72], ["C", "8f", 0.0422, 0.2722, 0.6486], ["C", "8f", 0.1263, 0.3636, 0.543], ["O", "8f", 0.0632, 0.23, 0.5471], ["S", "8f", 0.145, 0.288, 0.4173], ["S", "8f", 0.183, 0.4101, 0.1509]], "relaxed_in": "r²SCAN+rVV10", "starting_structure": "a measured one from the Crystallography Open Database"}, "values": {"sites": {"Cd": {"Vzz_1e21_V_per_m2": 10.1, "asymmetry": 0.68}, "H1": {"Vzz_1e21_V_per_m2": 2.71, "asymmetry": 0.09, "isotope": "2H", "quadrupole_coupling_size_MHz": 0.187, "highest_NQR_line_MHz": 0.145}, "H2": {"Vzz_1e21_V_per_m2": 2.75, "asymmetry": 0.1, "isotope": "2H", "quadrupole_coupling_size_MHz": 0.19, "highest_NQR_line_MHz": 0.147}, "H3": {"Vzz_1e21_V_per_m2": 2.67, "asymmetry": 0.1, "isotope": "2H", "quadrupole_coupling_size_MHz": 0.185, "highest_NQR_line_MHz": 0.143}, "C1": {"Vzz_1e21_V_per_m2": 5.39, "asymmetry": 0.07}, "C2": {"Vzz_1e21_V_per_m2": 2.63, "asymmetry": 0.95}, "O": {"Vzz_1e21_V_per_m2": 15.6, "asymmetry": 0.27, "Vzz_axis": "at 29° to its shortest bond (to C)", "isotope": "17O", "quadrupole_coupling_size_MHz": 9.65, "highest_NQR_line_MHz": 2.85}, "S1": {"Vzz_1e21_V_per_m2": 18.5, "asymmetry": 0.48, "isotope": "33S", "quadrupole_coupling_size_MHz": 31.1, "highest_NQR_line_MHz": 16.1}, "S2": {"Vzz_1e21_V_per_m2": 16.9, "asymmetry": 0.63, "isotope": "33S", "quadrupole_coupling_size_MHz": 28.3, "highest_NQR_line_MHz": 15.1}}}, "ground_state": {"method": "r²SCAN+rVV10", "program": "dft", "energy_above_hull_meV_per_atom": 229, "magnetic_order": "none"}, "notes_on_the_results": {"notes": ["By Löwdin's projections, O's p orbital along the axis of Vzz holds 1.26 electrons, and the two across it 1.68 each on average. These counts move charge from anions to cations, so they compare only between sites with like neighbours, and to about 0.03 electron. In our tests such counts followed large changes of a gradient, but not always those of about 10%.", "Where the asymmetry is near 1, Vzz's sign and axis say little."]}, "run_times": {"this_property": ["r²SCAN+rVV10 single point with electric field gradients (34 atoms, 120 k-points): 14 s on 16 vCPUs (AMD EPYC).", "r²SCAN+rVV10 single point (34 atoms, 120 k-points): 19 s on 16 vCPUs (AMD EPYC).", "Together these used 8.8 vCPU-minutes."]}}